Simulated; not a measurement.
{"formula": "Cu2MnGaSe4", "space_group": "I-4", "property": "lattice thermal conductivity", "of": {"temperature_K": 300}, "method": {"name": "the phonons' Boltzmann equation with three-phonon, four-phonon and isotope scattering but none by electrons or spins, and wave-like tunnelling between branches, on forces from r²SCAN", "program": "The DFT code, phono3py 4.13 and FourPhonon 1.3, with our own scripts for the force constants", "known_error": "In our test on six metals, against the lattice's part in published calculations that have the electrons' scattering, three came within 15% and three were about 2 to 4 times too high, and four carbides and nitrides that we checked for their high values were 4 to 9 times too high."}, "notes": ["The crystal is taken as perfectly ordered, and any mixing of its elements on one kind of site, as in a solid solution, would usually lower the conductivity, and greatly if their masses differ widely.", "The conductivity is a mean over directions, for the perfect lattice as it is at 0 K, whether or not that survives to this temperature.", "The force constants were fitted to the forces in 178 randomly displaced supercells, without the long-range forces of Born charges, which need a gap.", "The forces are those of the ferromagnetic state that was calculated, at 0 K. Heat that the spins carry is left out, and so is their scattering of phonons. That scattering would lower the lattice's part, above all where the spins are disordered.", "In r²SCAN the crystal has no gap, or one of under 0.1 eV. Heat that electrons carry, which is most of a good metal's, is left out, and so is their scattering of phonons. In our test, InAs, InSb and black phosphorus, whose calculated gaps are under 0.1 eV, came within 13% of their measured conductivities. Cu, TiC and θ-TaN came within 15% of the lattice's part in published calculations that have that scattering, but W was 4 times as high. Al was about 2 to 3.5 times as high as published even without it. TiN, HfN, TaC and NbC, which were checked for their high values, were 4 to 9 times as high as published lattice parts.", "The strongest bonds set the cubic forces' share, which says little of a loosely held atom.", "The carriers' medians are weighted by the heat that each mode carries, and that of the free path needn't be the product of the other two. These medians follow whichever modes still carry the heat, so more scattering can raise them.", "Branches are counted from the lowest at each wavevector.", "The phonons' mesh has 1,210 wavevectors, and a listed mode's share of the heat is that of all its equivalent wavevectors together. The modes nearest Γ also stand for the longer waves that the mesh misses, so their shares, and those of the lowest frequencies, depend on the mesh. The four-phonon rates are sampled at random, so the lifetime and share of a mode that is scattered mostly that way can be far off.", "Tunnelling between branches is in the conductivity, and is left out of the shares of the heat and of the medians.", "An element's sites are numbered in the order in which the structure lists them.", "The heat capacity and the diffusivity too are the vibrations' alone.", "The supercells' electrons are smeared by 0.2 eV, which weakens any anomaly that comes from the Fermi surface.", "Wavevectors q are in the reciprocal axes of the conventional cell.", "The remaining notes are on the crystal's structure and ground state.", "Without a U, r²SCAN can turn an insulating sulfide or selenide with moments into a metal, as r²SCAN did GaV₄S₈ in our tests, though most such metals had no gap in HSE06 either.", "r²SCAN can give a metal moments that are too large, or that the real one lacks, and can choose the wrong order."], "caution": "Some of these results are doubtful; see the notes after them.", "structure": {"cell": {"a": 5.594, "c": 11.277}, "sites": [["Cu", "2a", 0, 0, 0], ["Cu", "2c", 0, 0.5, 0.25], ["Mn", "2b", 0, 0, 0.5], ["Ga", "2d", 0, 0.5, 0.75], ["Se", "8g", 0.2413, 0.2446, 0.1272]], "relaxed_in": "r²SCAN", "starting_structure": "a calculated one from the Materials Project"}, "values": {"conductivity_W_per_m_K": 7.8, "conductivity_by_axis_W_per_m_K": {"a": 7.7, "b": 7.7, "c": 8.2}, "isotopically_pure_conductivity_W_per_m_K": 7.9, "conductivity_in_100_nm_grains_W_per_m_K": 3.6, "conductivity_by_axis_within_one_100_nm_grain_W_per_m_K": {"a": 3.6, "b": 3.6, "c": 3.5}, "frequency_below_which_heat_is_carried_in_100_nm_grains_cm-1": {"50%": 49, "90%": 105}, "percent_of_heat_by_the_lowest_three_branches_in_100_nm_grains": 65, "lattice_thermal_diffusivity_mm2_per_s": 4.4, "isochoric_heat_capacity_MJ_per_m3_K": 1.78, "heat_carriers": {"median_free_path_nm": 160, "median_speed_km_per_s": 2.1, "median_lifetime_ps": 75, "percent_of_heat_capacity_that_carries_half_the_heat": 0.65}, "frequency_below_which_heat_is_carried_cm-1": {"50%": 33, "90%": 79}, "percent_of_heat_by_frequency_cm-1": {"0 to 20": 20, "20 to 40": 43, "40 to 60": 20, "60 to 80": 8, "80 to 100": 4, "100 to 120": 3, "over 120": 3}, "percent_of_heat_by_branch": {"1": 30, "2": 27, "3": 26, "4": 2, "5": 2, "6": 2, "7 to 24": 11}, "modes_that_carry_the_most_heat": [{"branch": 3, "at": "q = (1/11, 0, 0)", "equivalent_wavevectors": 4, "frequency_cm-1": 21, "speed_km_per_s": 3.9, "lifetime_ps": 210, "percent_of_heat": 5.5}, {"branch": 3, "at": "q = (1/11, 0, 1/5)", "equivalent_wavevectors": 8, "frequency_cm-1": 34, "speed_km_per_s": 4.1, "lifetime_ps": 78, "percent_of_heat": 4.3}, {"branch": 3, "at": "q = (0, 0, 1/5)", "equivalent_wavevectors": 2, "frequency_cm-1": 24, "speed_km_per_s": 4.0, "lifetime_ps": 250, "percent_of_heat": 4.0}, {"branch": 2, "at": "q = (1/11, 0, 1/5)", "equivalent_wavevectors": 8, "frequency_cm-1": 19, "speed_km_per_s": 2.3, "lifetime_ps": 200, "percent_of_heat": 3.4}, {"branch": 1, "at": "q = (1/11, 0, 0)", "equivalent_wavevectors": 4, "frequency_cm-1": 12, "speed_km_per_s": 2.2, "lifetime_ps": 330, "percent_of_heat": 3.0}, {"branch": 2, "at": "q = (1/11, 0, 0)", "equivalent_wavevectors": 4, "frequency_cm-1": 13, "speed_km_per_s": 2.3, "lifetime_ps": 290, "percent_of_heat": 2.8}, {"branch": 3, "at": "q = (1/11, 1/11, 0)", "equivalent_wavevectors": 4, "frequency_cm-1": 32, "speed_km_per_s": 4.1, "lifetime_ps": 88, "percent_of_heat": 2.3}, {"branch": 1, "at": "q = (1/11, 0, 1/5)", "equivalent_wavevectors": 8, "frequency_cm-1": 13, "speed_km_per_s": 1.6, "lifetime_ps": 260, "percent_of_heat": 2.2}], "heat_capacity_weighted_anharmonic_linewidth_percent_of_frequency": 1.5, "cubic_forces_at_classical_thermal_displacements_percent_of_harmonic": 23, "four_phonon_percent_of_heat_carrying_phonons_scattering": 16, "tunnelling_percent_of_conductivity": 1}, "ground_state": {"method": "r²SCAN", "program": "dft", "energy_above_hull_meV_per_atom": 11, "magnetic_order": "ferromagnetic"}, "notes_on_the_results": {"notes": ["Its phonons live so long that scattering by electrons, which is left out, may well dominate. So the conductivity may be several times too high, and fall too fast with temperature.", "The conductivity would be 20% higher without four-phonon scattering, and unchanged in the relaxation-time approximation.", "Our own correction for the longest sound waves, which phono3py's mesh samples poorly, gives 14% of the conductivity.", "The grains' walls are taken to scatter every phonon. The conductivity in grains includes 0.12 W/(m K) of tunnelling, which was calculated again with the walls' scattering added to the modes' widths. The values by axis within one grain include tunnelling.", "By the fitted force constants, the lowest optical mode at Γ is 68 cm⁻¹, moving the atoms mostly perpendicular to c, with 45% of its kinetic energy on Cu (27% on Cu2 and 18% on Cu1), 42% on Se and 10% on Mn; and the lowest mode of the waves that double the cell, at q = (1/2, 0, 1/2), is 49 cm⁻¹, with 50% of its kinetic energy on Se, 32% on Cu (21% on Cu1 and 11% on Cu2) and 13% on Ga. A mode can be low because its atoms are heavy, so these shares needn't show which atom is held most loosely.", "A separate calculation of its harmonic spectrum, by frozen waves, found no imaginary mode at its own wavevectors.", "The remaining notes are on the crystal's structure and ground state.", "The Mn ions lie on a symmetry axis and, by a rough count from the net moment, may have their d level partly filled. Uniform strains that split it led to no clearly lower state, but no run started from a Jahn–Teller distortion that alternates from ion to ion. So r²SCAN could have missed a gap that needs such a distortion, or an order of the orbitals or charges."]}, "run_times": {"this_property": ["Drawing of randomly displaced supercells: 2 s on 4 vCPUs (AMD EPYC).", "r²SCAN single point, 182 runs (spin-polarised): from 28 s (24 atoms, 32 k-points) to 2.4 min (32 atoms, 48 k-points) on 16 vCPUs, summing to 2.9 h.", "phono3py and FourPhonon, phonon Boltzmann transport with three-phonon scattering and randomly sampled four-phonon processes, after a fit of force constants to given forces (8 atoms, 1,210 three-phonon q-points): 2.5 min on 16 vCPUs (AMD EPYC).", "Together these used 47 vCPU-hours."]}}